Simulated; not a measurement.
{"formula": "Rb2Sm2US6", "space_group": "C2/m", "property": "relaxed structure and formation energy", "method": {"name": "r²SCAN+rVV10", "program": "Our DFT code, and our DFT code for spin–orbit coupling", "known_error": "On compounds of Pa to Cm in our tests, with or without rVV10, it missed over 50 measured formation enthalpies by 0.07 to 0.08 eV per atom and 147 volumes by 2.2% on average. Its competing phases and elements may have used any of our builds. Put on one zero, their energies agreed within 0.13 meV per atom in nine of ten, but about one magnetic run in fifty ended in another state."}, "notes": ["A learned potential took the relaxation's first steps, and DFT finished it. No distortion of lower symmetry was looked for, except any that an order of spins or orbitals brings, so the crystal may be unstable against one.", "The values with spin–orbit coupling rest on a further run, with no atom moved and the spins started along c. All the others leave it out. With Pa to Cm we haven't tested the coupling's effect on the formation energy against measurement, and it can differ much between functionals and between programs.", "The hull is built from a list of measured and predicted phases of these elements, in the same method. Most of those were relaxed by a learned potential and then loosely by DFT, which in a few left the potential's cell as it was.", "A label such as S1 counts that element's sites, in the structure's order.", "Our list of phases has no other structure of this formula, so none was compared.", "Sm is calculated as trivalent, with its 4f electrons held in the core, so their moment and levels are left out. Its PAW file is pslibrary's, regenerated with an added f projector that was set by agreement with VASP.", "A partly filled 5f shell has several states in r²SCAN, and a calculation can end in one that is up to 0.1 eV per atom above the lowest, with another gap and another ranking of the magnetic orders.", "The moments on uranium are the spins alone, without the orbital moment, which opposes the spin and is usually as large or larger. The real moments on uranium, and their order, may be quite different, or they may vanish.", "Uranium has no stable isotope, so this crystal is radioactive.", "Its gap is called direct or indirect in the zone of the magnetic cell, which is twice as large as the crystal's primitive cell and folds its bands. r²SCAN puts the filled 5f levels of uranium too high and the empty ones too low, so the real gap may be much wider than r²SCAN's.", "r²SCAN+rVV10 can choose the wrong magnetic order, or give one to a crystal that really has none."], "caution": "Some of these results are doubtful; see the notes after them.", "structure": {"cell": {"a": 7.071, "b": 12.243, "c": 8.091, "beta": 107.27}, "sites": [["Rb", "4g", 0, 0.1693, 0], ["Sm", "4h", 0, 0.3336, 0.5], ["U", "2c", 0, 0, 0.5], ["S", "4i", 0.2575, 0, 0.3096], ["S", "8j", 0.2262, 0.1635, 0.691]], "relaxed_in": "r²SCAN+rVV10", "before_relaxation": {"source": "a calculated one from the Alexandria database", "space_group": "C2/m", "cell": {"a": 7.115, "b": 12.28, "c": 8.218, "beta": 107.02}, "sites": [["Rb", "4g", 0, 0.1692, 0], ["Sm", "4h", 0, 0.3337, 0.5], ["U", "2c", 0, 0, 0.5], ["S", "4i", 0.2562, 0, 0.3129], ["S", "8j", 0.2237, 0.1623, 0.6877]]}}, "values": {"formation_energy_eV_per_atom": -2.043, "energy_above_hull_meV_per_atom": 15, "band_gap_eV": 0.85, "gap_is_direct": false, "least_direct_gap_eV": 0.86, "density_g_per_cm3": 4.48, "volume_Å3_per_atom": 30.4, "magnetic_order_without_4f_moments": "antiferromagnetic", "kind_of_order_is_decided_in_this_method": true, "net_moment_without_4f_moments_μB_per_formula_unit": 0.0, "formation_energy_with_spin_orbit_eV_per_atom": -2.045, "band_gap_with_spin_orbit_eV": 0.75, "dimensions_of_bonding": 3, "is_polar": false, "nearest_neighbours_Å": {"U–S": 2.71, "Sm–S": 2.8, "Rb–S": 3.34}, "neighbours": {"Rb": "6 S (4 at 3.34 and 2 at 3.36 Å)", "Sm": "6 S (2 at 2.80 and 4 at 2.81 Å) [SmS₆ octahedron, angles 83 to 96°]", "U": "6 S (2 at 2.71 and 4 at 2.74 Å) [US₆ octahedron, angles 86 to 94°]", "S1": "1 U at 2.71 Å, 2 Sm at 2.81 Å and 2 Rb at 3.34 Å", "S2": "1 U at 2.74 Å, 2 Sm at 2.80 and 2.81 Å and 2 Rb at 3.34 and 3.36 Å"}, "lowest_mixture_of_other_formulas": [{"formula": "RbSmS2", "space_group": "R-3m", "share_of_atoms": 0.485, "formation_energy_eV_per_atom": -2.153, "structure_is_from": "the Materials Project"}, {"formula": "Rb2U2S5", "space_group": "Cmce", "share_of_atoms": 0.273, "formation_energy_eV_per_atom": -1.749, "structure_is_from": "Alexandria"}, {"formula": "Sm2US5", "space_group": "Pnma", "share_of_atoms": 0.242, "formation_energy_eV_per_atom": -2.218, "structure_is_from": "the Materials Project"}], "energy_above_that_mixture_meV_per_atom": 15}, "notes_on_the_results": {"notes": ["The earlier builds can't add it with PAW files that hold 4f electrons in the core. The runs started from the ground state's moments, but not from its filling of the f orbitals, and may have ended in another. The two runs' gaps are 0.82 eV with the coupling and 0.92 eV without it, and the gap that is given adds that change to the ground state's own. The run with the coupling was started afresh, and also from the state without it. The starts ended within 0.1 meV per atom of each other, and the first is given. The spins' common axis was held where it started, and another may be lower in energy.", "Through its 6 S, Sm shares edges with 3 Sm and 3 U. Through its 6 S, U shares edges with 6 Sm. That count leaves out Rb.", "The formation energy is relative to bcc Rb, rhombohedral Sm (with weak antiferromagnetic 5d moments in r²SCAN+rVV10; another order or stacking of that metal may lie slightly lower), α-U and orthorhombic S₈.", "Formation energies here have false steps from one lanthanide to the next. The energy above the hull mostly cancels these steps. These calculations overstate the lanthanides' contraction. In our r²SCAN tests against measured cells, insulators' volumes were typically 2% too large with Pr or Nd and 1 to 2% too small with Dy to Tm, against 0.5% too large with Y, La or Lu. Sm's empty 4f level may really lie below the conduction band, and narrow the gap.", "In its magnetic order, a distortion strains the crystal by up to 0.3%, which is averaged out in the structure that is given."]}, "run_times": {"relaxation_and_ground_state": ["The learned potential PET-OMat, first guess at the structure, which DFT may not use (11 atoms): 12 s on 4 vCPUs (AMD EPYC).", "Our DFT code, r²SCAN+rVV10 single point, 2 runs (11 atoms): 16 s (63 k-points, light settings) and 30 s (30 k-points, spin-polarised) on 4 vCPUs (Intel Xeon).", "Our DFT code, r²SCAN+rVV10 single point, 10 runs (spin-polarised): from 7 s (11 atoms, 63 k-points, light settings) to 2.1 min (22 atoms, 72 k-points) on 16 vCPUs (Intel Xeon), summing to 6.2 min.", "Our DFT code, r²SCAN+rVV10 relaxation (11 atoms, 63 k-points, spin-polarised, 6 steps): 2.2 min on 16 vCPUs (Intel Xeon).", "Our DFT code, r²SCAN+rVV10 relaxation (22 atoms, 32 k-points, spin-polarised, 6 steps): 10 min on 32 vCPUs (Intel Xeon).", "Our DFT code, r²SCAN+rVV10 relaxation, with its SCF unconverged (22 atoms, 32 k-points, spin-polarised): 3.8 min on 16 vCPUs (Intel Xeon).", "Our DFT code, r²SCAN+rVV10 single point with band energies, 2 runs (22 atoms, 72 k-points, spin-polarised): 42 s (bands at 129 k-points) and 83 s (bands at 14 k-points) on 16 vCPUs.", "Our DFT code, r²SCAN+rVV10 single point with band energies (22 atoms, 18 k-points, bands at 14 k-points, spin-polarised): 2.0 min on 16 vCPUs (Intel Xeon).", "Our DFT code, r²SCAN+rVV10+SOC single point with band energies, 2 runs (22 atoms, 18 k-points, bands at 14 k-points, with a search for the band edges over many further k-points): 3.1 min and 4.2 min (after an SCF without the coupling) on 16 vCPUs (Intel Xeon).", "Together these used 12 vCPU-hours."]}}